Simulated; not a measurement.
{"material": "HfO2 with Ce on 6.25% of the cation sites, with the dopants in quasi-random arrangement 3, stress-free", "series": ["HfO2 with 2 Ce on cation sites, in a cell of 32 formula units, stress-free: the dopants' arrangement changes", "HfO2 with 2 X on cation sites, in a cell of 32 formula units, with the dopants in quasi-random arrangement 3, stress-free: the element X changes", "HfO2 with n Ce on cation sites, in a cell of 32 formula units, with the dopants in quasi-random arrangement 3, stress-free: the number n changes"], "method": "Plane-wave PAW DFT in our DFT code, with static nuclei, in a neutral periodic cell of 32 formula units, Hf30Ce2O64. Structures were searched with the learned potential PET-MAD, which also proposed the steps, and relaxed on r²SCAN+rVV10's forces at the k-point (¼, ¼, ¼). Values in r²SCAN, PBEsol and LDA are each relaxed again in that functional, on its own lattice, and HSE06's are single points on the r²SCAN+rVV10 structures. Energies, gaps and charges are taken on four k-points that include Γ, after a search for lower electronic states, which also tries spin in the main method, and in the others if the gap is narrow. A gap is between the last filled and the first empty level there, a defect's included. The smooth cutoff is centred at 570 eV, or 510 eV in HSE06. The cell's edges are free and its angles held, but for the monoclinic phase's own. The polar phase's long axis is a, its polar and spacer layers alternate along b, and its polar axis is c. Space groups are those of the pure oxides. Each phase was tested for a plateau by relaxing its atoms further, towards 0.001 eV/Å, and then its cell if they moved, and any fall of over 0.5 meV per formula unit was kept. The cations are in one fixed quasi-random arrangement. Coordinations are Hoppe's effective ones, with their weighted bond lengths. The search for the tetragonal phase leans against forms in which Hf and Zr lose their eighth bond, and of two searches for a sevenfold phase, one that keeps it whole is preferred to one that half collapses. Two cells' levels are lined up by the mean electrostatic potential at their O atoms. There is no vibrational, surface or interface energy.", "known_errors": ["The checks against measurements give mean differences, for r²SCAN+rVV10 unless another method is named. Our marks were set beforehand. A value's is in brackets, and changes between compositions or stresses have to be within 50% of their size, with 80% going the right way.", "The polar phase's lattice constants, against measured ones of HfO2 with Ce, Y or Zr and of ZrO2: 0.6% off on 16 values (mark 1%). This met our marks.", "The HSE06 gap, against a film of Hf0.5Zr0.5O2: 6% too high on 1 value (mark 10%). This met our marks.", "The tetragonal phase's energy over the monoclinic's at 0 K, against the heats of that change in hot HfO2 and ZrO2: 28% too high on 2 values (mark 30%); the change is 98% off. This missed our marks.", "Whether the dopants with which one lab found a high remanent polarisation (Y, La, Sr, Ba, Nd, Sm and Er) favour polar over monoclinic HfO2, at 6.25%, more than those with a low one (Al, Ga, In, Mg, Co and Ni): 42 of 42 pairs go the right way. This met our marks. The order within either group wasn't tested.", "Which way HfO2's phases move with more Y, Sr, Ba, Mg or Ce, against experiment: 5 of 6 go the right way. This met our marks. The wrong one is Mg's.", "Other dopants weren't checked, nor the effects of vacancies or strain.", "VASP's r²SCAN+rVV10 differs by 6% on 23 energies (of 36 meV per formula unit on average).", "In undoped crystals, on 33 energies (of 47 meV per formula unit on average), the differences from the RPA are 6% for r²SCAN+rVV10, 33% for r²SCAN, 13% for PBEsol, 35% for LDA and 50% for HSE06.", "A doped cell's stress-free phases are searched twice, the second time harder. So a lower form may remain.", "Another quasi-random arrangement of the dopants changed 84 energies between phases by 24% on average, and 28 meV per formula unit at most."], "energy_over_the_polar_phase_meV_per_formula_unit": {"monoclinic (P2₁/c)": {"r²SCAN+rVV10": -28.0, "r²SCAN": -45.8, "PBEsol": -45.6, "LDA": -33.1, "HSE06": -56.1, "methods_agree_on_the_sign": "yes"}, "antipolar orthorhombic (Pbca)": {"r²SCAN+rVV10": -15.3, "r²SCAN": -11.6, "PBEsol": -12.4, "LDA": -14.1, "HSE06": -9.3, "methods_agree_on_the_sign": "yes"}, "tetragonal (P4₂/nmc)": {"r²SCAN+rVV10": 66.7, "r²SCAN": 69.2, "PBEsol": 59.8, "LDA": 50.4, "HSE06": 63.8, "methods_agree_on_the_sign": "yes"}, "non-polar orthorhombic (Pbcn)": {"r²SCAN+rVV10": 67.8, "r²SCAN": 24.3, "PBEsol": 64.8, "LDA": 121.7, "HSE06": 0.4, "methods_agree_on_the_sign": "too close to tell"}}, "lowest_of_these": {"r²SCAN+rVV10": "monoclinic", "r²SCAN": "monoclinic", "PBEsol": "monoclinic", "LDA": "monoclinic", "HSE06": "monoclinic"}, "changes": {"from": "HfO2 with Ce on 6.25% of the cation sites, stress-free", "the polar phase's own energy, in meV per formula unit": {"r²SCAN+rVV10": 0.4, "r²SCAN": 0.5, "PBEsol": 0.4, "LDA": 0.3, "HSE06": 0.4, "methods_agree_on_the_sign": "too close to tell"}, "the monoclinic (P2₁/c) phase's energy over the polar phase's, in meV per formula unit": {"r²SCAN+rVV10": -0.3, "r²SCAN": -0.2, "PBEsol": -0.2, "LDA": -0.3, "HSE06": 0.0, "methods_agree_on_the_sign": "too close to tell"}, "the antipolar orthorhombic (Pbca) phase's energy over the polar phase's, in meV per formula unit": {"r²SCAN+rVV10": -0.4, "r²SCAN": -0.5, "PBEsol": -0.3, "LDA": -0.2, "HSE06": -0.2, "methods_agree_on_the_sign": "too close to tell"}, "the tetragonal (P4₂/nmc) phase's energy over the polar phase's, in meV per formula unit": {"r²SCAN+rVV10": -0.5, "r²SCAN": -0.5, "PBEsol": -0.4, "LDA": -0.4, "HSE06": -0.4, "methods_agree_on_the_sign": "too close to tell"}, "the non-polar orthorhombic (Pbcn) phase's energy over the polar phase's, in meV per formula unit": {"r²SCAN+rVV10": 1.7, "r²SCAN": 1.5, "PBEsol": 1.5, "LDA": 1.8, "HSE06": 1.1, "methods_agree_on_the_sign": "too close to tell"}, "the polar phase's gap, in eV": {"r²SCAN+rVV10": 0.0, "r²SCAN": 0.0, "PBEsol": 0.0, "LDA": 0.01, "HSE06": 0.0, "methods_agree_on_the_sign": "too close to tell"}, "the polar phase's last filled and first empty levels, in eV": {"HSE06": [0.0, 0.0]}}, "phases": {"polar orthorhombic (Pca2₁)": {"search": "PET-MAD relaxed 51 starts, of which 51 kept this phase, and r²SCAN+rVV10 refined 2.", "r²SCAN+rVV10": {"a_b_c_A": [5.251, 5.047, 5.072], "volume_per_cation_site_A3": 33.61, "by_element": {"Ce": {"coordination": 6.7, "bond_A": 2.26, "bader_charge_e": 2.41}, "Hf": {"coordination": 6.8, "bond_A": 2.134, "bader_charge_e": 2.73}, "O": {"coordination": 3.4, "bond_A": 2.138, "bader_charge_e": -1.36}}, "mean_anion_shifts_from_fluorite_A": {"tetragonal_along_a": 0.348, "polar_along_c": 0.28, "antipolar_along_c": 0.281}, "rms_shift_from_the_pure_phase_A": 0.07}, "r²SCAN": {"a_b_c_A": [5.268, 5.059, 5.088]}, "PBEsol": {"a_b_c_A": [5.247, 5.046, 5.07]}, "LDA": {"a_b_c_A": [5.2, 5.007, 5.026]}, "gap_eV": {"r²SCAN+rVV10": 2.39, "r²SCAN": 2.34, "PBEsol": 2.1, "LDA": 2.17, "HSE06": 4.02}}, "monoclinic (P2₁/c)": {"search": "PET-MAD relaxed 51 starts, of which 51 kept this phase, and r²SCAN+rVV10 refined 2.", "r²SCAN+rVV10": {"a_b_c_A": [5.286, 5.123, 5.205], "angles_deg": [90.0, 90.0, 99.1], "volume_per_cation_site_A3": 34.79, "by_element": {"Ce": {"coordination": 6.7, "bond_A": 2.246, "bader_charge_e": 2.41}, "Hf": {"coordination": 6.7, "bond_A": 2.129, "bader_charge_e": 2.72}, "O": {"coordination": 3.4, "bond_A": 2.136, "bader_charge_e": -1.35}}}, "r²SCAN": {"a_b_c_A": [5.323, 5.147, 5.201], "angles_deg": [90.0, 90.0, 99.3]}, "PBEsol": {"a_b_c_A": [5.297, 5.13, 5.194], "angles_deg": [90.0, 90.0, 99.5]}, "LDA": {"a_b_c_A": [5.237, 5.081, 5.162], "angles_deg": [90.0, 90.0, 99.4]}, "gap_eV": {"r²SCAN+rVV10": 2.47, "r²SCAN": 2.42, "PBEsol": 2.18, "LDA": 2.25, "HSE06": 4.1}, "last_filled_and_first_empty_levels'_shifts_from_the_polar_phase_eV": {"HSE06": [0.02, 0.1]}}, "antipolar orthorhombic (Pbca)": {"search": "PET-MAD relaxed 51 starts, of which 51 kept this phase, and r²SCAN+rVV10 refined 2.", "r²SCAN+rVV10": {"a_b_c_A": [5.24, 5.023, 5.073], "volume_per_cation_site_A3": 33.38, "by_element": {"Ce": {"coordination": 6.8, "bond_A": 2.26, "bader_charge_e": 2.41}, "Hf": {"coordination": 6.9, "bond_A": 2.137, "bader_charge_e": 2.73}, "O": {"coordination": 3.4, "bond_A": 2.14, "bader_charge_e": -1.36}}}, "r²SCAN": {"a_b_c_A": [5.249, 5.038, 5.089]}, "PBEsol": {"a_b_c_A": [5.237, 5.022, 5.071]}, "LDA": {"a_b_c_A": [5.195, 4.981, 5.027]}, "gap_eV": {"r²SCAN+rVV10": 2.52, "r²SCAN": 2.47, "PBEsol": 2.23, "LDA": 2.3, "HSE06": 4.14}, "last_filled_and_first_empty_levels'_shifts_from_the_polar_phase_eV": {"HSE06": [-0.12, 0.01]}}, "tetragonal (P4₂/nmc)": {"search": "PET-MAD relaxed 51 starts, of which 51 kept this phase, and r²SCAN+rVV10 refined 3.", "r²SCAN+rVV10": {"a_b_c_A": [5.192, 5.073, 5.069], "volume_per_cation_site_A3": 33.38, "by_element": {"Ce": {"coordination": 7.6, "bond_A": 2.29, "bader_charge_e": 2.42}, "Hf": {"coordination": 6.6, "bond_A": 2.142, "bader_charge_e": 2.74}, "O": {"coordination": 3.3, "bond_A": 2.15, "bader_charge_e": -1.36}}, "rms_shift_from_the_pure_phase_A": 0.06, "share_of_Hf_and_Zr_with_eight_bonds_of_those_that_vacancies_allow": 1}, "r²SCAN": {"a_b_c_A": [5.22, 5.084, 5.081]}, "PBEsol": {"a_b_c_A": [5.181, 5.071, 5.066]}, "LDA": {"a_b_c_A": [5.114, 5.03, 5.025]}, "gap_eV": {"r²SCAN+rVV10": 2.73, "r²SCAN": 2.67, "PBEsol": 2.43, "LDA": 2.49, "HSE06": 4.27}, "last_filled_and_first_empty_levels'_shifts_from_the_polar_phase_eV": {"HSE06": [-0.19, 0.05]}}, "non-polar orthorhombic (Pbcn)": {"search": "PET-MAD relaxed 51 starts, of which 51 kept this phase, and r²SCAN+rVV10 refined 2.", "r²SCAN+rVV10": {"a_b_c_A": [5.7, 4.947, 5.217], "volume_per_cation_site_A3": 36.78, "by_element": {"Ce": {"coordination": 5.8, "bond_A": 2.225, "bader_charge_e": 2.44}, "Hf": {"coordination": 5.8, "bond_A": 2.083, "bader_charge_e": 2.74}, "O": {"coordination": 2.9, "bond_A": 2.088, "bader_charge_e": -1.36}}}, "r²SCAN": {"a_b_c_A": [5.739, 4.944, 5.24]}, "PBEsol": {"a_b_c_A": [5.705, 4.946, 5.215]}, "LDA": {"a_b_c_A": [5.611, 4.934, 5.153]}, "gap_eV": {"r²SCAN+rVV10": 2.55, "r²SCAN": 2.51, "PBEsol": 2.28, "LDA": 2.33, "HSE06": 4.26}, "last_filled_and_first_empty_levels'_shifts_from_the_polar_phase_eV": {"HSE06": [-0.33, -0.09]}}}, "r²SCAN+rVV10_structure_of_the_polar_phase": {"cell_A": [[10.502, 0.0, 0.0], [0.0, 10.094, 0.0], [0.0, 0.0, 10.144]], "fractional_positions": {"Ce": "0.0108 0.0015 0.0045; 0.2604 0.2490 0.5052", "Hf": "0.0142 0.0054 0.5008; 0.9837 0.2455 0.2515; 0.9837 0.2403 0.7504; 0.0156 0.5084 0.9993; 0.0157 0.5124 0.4967; 0.9827 0.7396 0.2498; 0.9834 0.7368 0.7455; 0.2374 0.0089 0.2542; 0.2355 0.0055 0.7509; 0.2669 0.2410 0.9994; 0.2347 0.5126 0.2448; 0.2334 0.5108 0.7525; 0.2701 0.7393 0.9995; 0.2676 0.7416 0.4998; 0.5164 0.0076 0.0008; 0.5171 0.0095 0.4992; 0.4845 0.2417 0.2481; 0.4871 0.2400 0.7543; 0.5172 0.5076 0.0002; 0.5185 0.5109 0.4993; 0.4844 0.7427 0.2503; 0.4848 0.7408 0.7492; 0.7333 0.0110 0.2504; 0.7329 0.0072 0.7486; 0.7646 0.2442 0.0003; 0.7668 0.2418 0.5005; 0.7334 0.5094 0.2498; 0.7334 0.5069 0.7475; 0.7645 0.7375 0.9969; 0.7652 0.7424 0.4995", "O": "0.1371 0.1483 0.1302; 0.1095 0.1377 0.3727; 0.1268 0.1348 0.6301; 0.1239 0.1505 0.8729; 0.0657 0.4136 0.1800; 0.1808 0.4232 0.4211; 0.0741 0.4029 0.6708; 0.1848 0.4130 0.9334; 0.1330 0.6472 0.1218; 0.1172 0.6513 0.3731; 0.1331 0.6422 0.6226; 0.1166 0.6426 0.8723; 0.0738 0.9068 0.1953; 0.1882 0.9137 0.4388; 0.0661 0.9054 0.6829; 0.1899 0.9046 0.9265; 0.3838 0.1059 0.1246; 0.3749 0.1008 0.3728; 0.3869 0.1020 0.6303; 0.3684 0.1026 0.8769; 0.3167 0.3412 0.1827; 0.4394 0.3452 0.4255; 0.3223 0.3413 0.6984; 0.4373 0.3367 0.9371; 0.3852 0.6062 0.1240; 0.3672 0.6073 0.3731; 0.3836 0.6033 0.6245; 0.3686 0.6040 0.8749; 0.3190 0.8406 0.1793; 0.4354 0.8390 0.4313; 0.3177 0.8365 0.6817; 0.4375 0.8374 0.9306; 0.6326 0.1455 0.1251; 0.6182 0.1473 0.3754; 0.6346 0.1441 0.6254; 0.6161 0.1422 0.8767; 0.5683 0.4110 0.1791; 0.6870 0.4127 0.4311; 0.5680 0.4082 0.6783; 0.6830 0.4096 0.9275; 0.6337 0.6457 0.1253; 0.6176 0.6462 0.3748; 0.6337 0.6447 0.6248; 0.6174 0.6432 0.8742; 0.5685 0.9105 0.1811; 0.6838 0.9105 0.4289; 0.5673 0.9085 0.6793; 0.6857 0.9094 0.9296; 0.8775 0.1151 0.1311; 0.8649 0.1062 0.3770; 0.8827 0.1042 0.6252; 0.8597 0.1124 0.8711; 0.8171 0.3450 0.1792; 0.9357 0.3405 0.4304; 0.8195 0.3406 0.6794; 0.9355 0.3387 0.9310; 0.8821 0.6071 0.1233; 0.8670 0.6066 0.3732; 0.8824 0.6035 0.6224; 0.8660 0.5984 0.8728; 0.8234 0.8484 0.1708; 0.9323 0.8383 0.4296; 0.8164 0.8390 0.6777; 0.9310 0.8260 0.9223"}}, "run_times": ["one phase's search with PET-MAD, and its r²SCAN+rVV10 relaxations in our DFT code, 5 runs (96 atoms): 213 to 263 s each on 4 vCPUs (AMD EPYC).", "one phase's search with PET-MAD, and its r²SCAN+rVV10 relaxations in our DFT code, 5 runs (96 atoms): 208 to 403 s each on 8 vCPUs (AMD EPYC, Intel Xeon).", "tighter r²SCAN+rVV10 relaxations of the phases in our DFT code, 5 runs (96 atoms): 75 to 87 s each on 8 vCPUs (AMD EPYC, AMD EPYC 9755, Intel Xeon).", "r²SCAN+rVV10 single points in our DFT code, with a search for lower electronic states and Bader charges (96 atoms): 3,149 s on 8 vCPUs (Intel Xeon).", "the phases, bands and saddle relaxed again in r²SCAN, in our DFT code, with steps from PET-MAD (96 atoms): 5,483 s on 8 vCPUs (Intel Xeon).", "tighter r²SCAN relaxations of the phases in our DFT code (96 atoms): 596 s on 8 vCPUs (Intel Xeon).", "r²SCAN single points in our DFT code, with a search for lower electronic states (96 atoms): 1,037 s on 8 vCPUs (Intel Xeon).", "the phases, bands and saddle relaxed again in PBEsol, in our DFT code, with steps from PET-MAD (96 atoms): 1,580 s on 8 vCPUs (Intel Xeon).", "tighter PBEsol relaxations of the phases in our DFT code (96 atoms): 397 s on 8 vCPUs (Intel Xeon).", "PBEsol single points in our DFT code, with a search for lower electronic states (96 atoms): 1,195 s on 8 vCPUs (Intel Xeon).", "the phases, bands and saddle relaxed again in LDA, in our DFT code, with steps from PET-MAD (96 atoms): 1,334 s on 8 vCPUs (Intel Xeon).", "tighter LDA relaxations of the phases in our DFT code (96 atoms): 232 s on 8 vCPUs (Intel Xeon).", "LDA single points in our DFT code, with a search for lower electronic states (96 atoms): 660 s on 8 vCPUs (Intel Xeon).", "HSE06 single points in our DFT code, with a search for lower electronic states (96 atoms): 7,634 s on 16 vCPUs (Intel Xeon).", "r²SCAN+rVV10 single points in our DFT code, with a search for lower electronic states (96 atoms): 424 s on 8 vCPUs (Intel Xeon).", "HSE06 single points in our DFT code, with a search for lower electronic states (96 atoms): 132 s on one H100."]}